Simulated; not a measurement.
{"formula": "Zr2Mo3Co", "space_group": "P6_3/mmc", "property": "plasma frequency and Fermi velocity", "method": {"name": "r²SCAN", "program": "The DFT code and BoltzTraP2 26.3.1", "known_error": "In our tests on 28 metals, its plasma frequencies missed the measured ones by 13% in the median and were mostly too high, most of all in the magnets Fe and FeSn, at 1.7 and 2.6 times the measured."}, "notes": ["BoltzTraP2 interpolated the bands from 1560 irreducible k-points. The sums over the Fermi surface are at 300 K, without spin–orbit coupling, averaged over magnetic domains. The plasma frequency is Drude's, unscreened. All electrons are taken to have one mean free path λ, which isn't calculated. Correlations that make electrons heavier are left out.", "These are the figures of the magnetic order that is given, and can change much with that order.", "The remaining notes are on the crystal's structure and ground state.", "r²SCAN puts the magnetic metals Cr, Fe and Co too low in energy beside many of their compounds, so one that has been made can seem unstable, most of all where that element is among its competing phases.", "r²SCAN can give a metal moments that are too large, or that the real one lacks, and can choose the wrong order."], "caution": "The crystal's structure or ground state is in some doubt; see the notes after the results.", "structure": {"cell": {"a": 5.201, "c": 8.808}, "sites": [["Zr", "4f", "1/3", "2/3", 0.061], ["Mo", "6h", 0.832, 0.664, 0.25], ["Co", "2a", 0, 0, 0]], "relaxed_in": "r²SCAN", "starting_structure": "a calculated one from the Materials Project"}, "values": {"plasma_frequency_eV": 2.92, "rms_fermi_velocity_1e5_m_per_s": 2.61, "resistivity_times_mean_free_path_1e-16_ohm_m2": 16.1, "lowest_plasma_frequency_eV": 2.37, "highest_plasma_frequency_eV": 3.15, "resistivity_times_mean_free_path_along_best_axis_1e-16_ohm_m2": 13.9, "resistivity_times_mean_free_path_along_worst_axis_1e-16_ohm_m2": 23.0}, "ground_state": {"method": "r²SCAN", "program": "dft", "energy_above_hull_meV_per_atom": 76, "magnetic_order": "antiferromagnetic"}, "notes_on_the_results": {"notes": ["The plasma frequency is 3.15 eV in the ab plane and 2.37 along c, with a root mean square of 2.92. On their own k-mesh, these sums have 0.82 states per eV and atom at the Fermi level.", "The resistivity times λ is 13.9 × 10⁻¹⁶ Ω m² in the ab plane and 23.0 along c, with a harmonic mean of 16.1.", "The remaining notes are on the crystal's structure and ground state.", "Learned potentials relaxed some other structures of this formula and put them higher, and DFT didn't calculate them, so one may still be lower.", "A non-collinear magnetic order, of which none was calculated, is likely to be lower.", "In its magnetic order, a distortion strains the crystal by up to 0.4%, which is averaged out in the structure that is given."]}, "run_times": {"this_property": ["r²SCAN single point with band energies, 20 runs (24 atoms, 224 k-points, spin-polarised): from 48 s (bands at 48 k-points) to 2.6 min (bands at 160 k-points) on 16 vCPUs, summing to 39 min.", "BoltzTraP2, band interpolation and Boltzmann transport, 5 runs (24 atoms, 34 bands): from 4 s (48 irreducible k-points) to 24 s (1,560 irreducible k-points) on 4 vCPUs (AMD EPYC), summing to 44 s.", "Together these used 10 vCPU-hours."]}}